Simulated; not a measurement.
{"material": "AlN with Zn on 16.7% of the cation sites and Si on 16.7% of the cation sites, as a (0001) film at -2% biaxial strain", "series": ["AlN with 8 X on cation sites and 8 Si on cation sites, in a cell of 48 formula units, as a film at -2% strain: the element X changes", "AlN with 8 Zn on cation sites and 8 X on cation sites, in a cell of 48 formula units, as a film at -2% strain: the element X changes", "AlN with n Zn on cation sites and n Si on cation sites, in a cell of 48 formula units, as a film at -2% strain: the number n changes", "AlN with 8 Zn on cation sites and 8 Si on cation sites, in a cell of 48 formula units, as a film: the strain changes"], "method": "Plane-wave PAW DFT in our DFT code, with static nuclei, in a neutral periodic cell of 48 formula units, Al32Zn8Si8N48. Structures were searched with the learned potential PET-MAD, which also proposed the steps, and relaxed on r²SCAN+rVV10's forces at the k-point (¼, ¼, ¼). Values in r²SCAN, PBEsol and LDA are each relaxed again in that functional, on its own lattice, and HSE06's are single points on the r²SCAN+rVV10 structures. Energies, gaps and charges are taken on four k-points that include Γ, after a search for lower electronic states, which also tries spin in the main method, and in the others if the gap is narrow. A gap is between the last filled and the first empty level there, a defect's included. The smooth cutoff is centred at 570 eV, or 510 eV in HSE06. The film is a bulk cell with no surfaces, whose plane is held at this strain from the same composition's stress-free wurtzite phase (positive is tensile). Its height is free. The cations are in one fixed quasi-random arrangement. Coordinations are Hoppe's effective ones, with their weighted bond lengths. The layered structure is the wurtzite's own cell, relaxed with each column's mean buckling held at zero, so it needn't be a minimum. Two cells' levels are lined up by the mean electrostatic potential at their N atoms. There is no vibrational, surface or interface energy.", "known_errors": ["The checks against measurements give mean differences, for r²SCAN+rVV10 unless another method is named. Our marks were set beforehand. A value's is in brackets, and changes between compositions or stresses have to be within 50% of their size, with 80% going the right way.", "The lattice constant a, against AlScN and GaScN films: 0.8% off on 13 values (mark 1%); the changes are 31% off; 9 of 9 go the right way. This met our marks.", "The ratio c/a, against AlScN, AlBN, GaScN and ZnMgO films: 0.9% off on 20 values (mark 1.5%); the changes are 33% off; 12 of 12 go the right way. This met our marks.", "The HSE06 gap, against AlScN, AlBN, AlYN and ZnMgO films: 12% off on 13 values (mark 10%); the changes are 39% off; 7 of 8 go the right way. This missed our marks.", "The dopant's share past which rock salt is lower than wurtzite, against where it first appears in films: 33% off on 4 values (mark 25%). This missed our marks. It's 49% against 35 to 40% in AlScN, 37% against 58% in ZnMgO, and 19% against 30% in AlCrN.", "Other dopants weren't checked, nor the effects of vacancies or strain.", "VASP's r²SCAN+rVV10 differs by 1% on 7 energies (of 339 meV per formula unit on average).", "In undoped crystals, on 33 energies (of 350 meV per formula unit on average), the differences from the RPA are 3% for r²SCAN+rVV10, 5% for r²SCAN, 9% for PBEsol, 6% for LDA and 4% for HSE06.", "A doped cell's stress-free phases are searched twice, the second time harder. So a lower form may remain.", "Another quasi-random arrangement of the dopants changed 36 energies between phases by 5% on average, and 27 meV per formula unit at most."], "energy_over_the_wurtzite_phase_meV_per_formula_unit": {"layered hexagonal (held flat)": {"r²SCAN+rVV10": 632.9, "r²SCAN": 625.7, "PBEsol": 599.0, "LDA": 620.7, "HSE06": 632.2, "methods_agree_on_the_sign": "yes"}}, "lowest_of_these": {"r²SCAN+rVV10": "wurtzite", "r²SCAN": "wurtzite", "PBEsol": "wurtzite", "LDA": "wurtzite", "HSE06": "wurtzite"}, "changes": {"from": "AlN with Zn on 16.7% of the cation sites and Si on 16.7% of the cation sites, as a (0001) film at 0% biaxial strain", "the layered hexagonal (held flat) phase's energy over the wurtzite phase's, in meV per formula unit": {"r²SCAN+rVV10": 123.4, "r²SCAN": 114.6, "PBEsol": 128.9, "LDA": 136.7, "HSE06": 121.9, "methods_agree_on_the_sign": "yes"}, "the wurtzite phase's gap, in eV": {"r²SCAN+rVV10": 0.05, "r²SCAN": 0.05, "PBEsol": 0.03, "LDA": 0.03, "HSE06": 0.05, "methods_agree_on_the_sign": "too close to tell"}, "the wurtzite phase's last filled and first empty levels, in eV": {"HSE06": [0.09, 0.14]}}, "phases": {"wurtzite": {"search": "PET-MAD relaxed 17 starts, of which 17 kept this phase, and r²SCAN+rVV10 refined 1.", "r²SCAN+rVV10": {"a_A": 3.036, "c_A": 5.052, "c_over_a": 1.664, "mean_u": 0.3739, "least_and_most_buckling_of_a_column_A": [0.54, 0.74], "volume_per_cation_site_A3": 20.16, "by_element": {"Al": {"coordination": 3.9, "bond_A": 1.863, "bader_charge_e": 2.5}, "Zn": {"coordination": 3.9, "bond_A": 1.986, "bader_charge_e": 1.11}, "Si": {"coordination": 3.9, "bond_A": 1.754, "bader_charge_e": 3.16}, "N": {"coordination": 3.7, "bond_A": 1.85, "bader_charge_e": -2.38}}, "mean_stress_in_the_plane_GPa": -10.1}, "r²SCAN": {"a_A": 3.04, "c_A": 5.058}, "PBEsol": {"a_A": 3.043, "c_A": 5.064}, "LDA": {"a_A": 3.018, "c_A": 5.024}, "gap_eV": {"r²SCAN+rVV10": 3.14, "r²SCAN": 3.15, "PBEsol": 2.54, "LDA": 2.79, "HSE06": 4.02}}, "layered hexagonal (held flat)": {"r²SCAN+rVV10": {"a_A": 3.036, "c_A": 4.934, "c_over_a": 1.625, "mean_u": 0.5, "least_and_most_buckling_of_a_column_A": [0.0, 0.0], "volume_per_cation_site_A3": 19.69, "by_element": {"Al": {"coordination": 3.3, "bond_A": 1.791, "bader_charge_e": 2.51}, "Zn": {"coordination": 3.1, "bond_A": 1.884, "bader_charge_e": 1.11}, "Si": {"coordination": 3.3, "bond_A": 1.684, "bader_charge_e": 3.15}, "N": {"coordination": 3.3, "bond_A": 1.78, "bader_charge_e": -2.39}}, "mean_stress_in_the_plane_GPa": -33.6}, "r²SCAN": {"a_A": 3.04, "c_A": 4.99}, "PBEsol": {"a_A": 3.043, "c_A": 4.883}, "LDA": {"a_A": 3.018, "c_A": 4.831}, "gap_eV": {"r²SCAN+rVV10": 2.73, "r²SCAN": 2.72, "PBEsol": 2.15, "LDA": 2.27, "HSE06": 3.54}, "last_filled_and_first_empty_levels'_shifts_from_the_wurtzite_phase_eV": {"HSE06": [0.17, -0.31]}}}, "r²SCAN+rVV10_structure_of_the_wurtzite_phase": {"cell_A": [[9.108, 0.0, 0.0], [0.0, 10.517, 0.0], [0.0, 0.0, 10.103]], "fractional_positions": {"Al": "0.9985 0.9956 0.9984; 0.1682 0.2477 0.0007; 0.0020 0.1651 0.2498; 0.0023 0.9987 0.5014; 0.1701 0.2484 0.5031; 0.0020 0.1654 0.7487; 0.1679 0.4163 0.7447; 0.9966 0.6660 0.2491; 0.1673 0.9178 0.2491; 0.0023 0.5000 0.5045; 0.9998 0.6673 0.7475; 0.1665 0.9142 0.7478; 0.3312 0.1640 0.2464; 0.4964 0.4173 0.2498; 0.4962 0.2493 0.5013; 0.3312 0.5005 0.0032; 0.5014 0.7495 0.9947; 0.5024 0.9205 0.2533; 0.5010 0.7538 0.5008; 0.5014 0.9160 0.7498; 0.8359 0.2497 0.9973; 0.6654 0.1678 0.2502; 0.6643 0.0030 0.5004; 0.8347 0.2474 0.5009; 0.6624 0.1691 0.7483; 0.8341 0.4163 0.7472; 0.6683 0.4995 0.9992; 0.8300 0.9190 0.2549; 0.6653 0.4993 0.5009; 0.8325 0.7535 0.5018; 0.6671 0.6663 0.7490; 0.8326 0.9193 0.7487", "Zn": "0.1662 0.4124 0.2537; 0.3369 0.9984 0.9982; 0.3347 0.0019 0.5048; 0.3362 0.1654 0.7522; 0.5013 0.4170 0.7512; 0.3365 0.6707 0.7491; 0.6660 0.0022 0.9998; 0.8270 0.7542 0.9991", "Si": "0.0017 0.4994 0.9978; 0.1695 0.7460 0.9973; 0.1602 0.7504 0.4985; 0.4996 0.2532 0.0014; 0.3340 0.6646 0.2478; 0.3293 0.4973 0.5023; 0.8354 0.4174 0.2484; 0.6681 0.6660 0.2555", "N": "0.9980 0.9963 0.1874; 0.1641 0.2426 0.1829; 0.0016 0.1663 0.4356; 0.1721 0.4226 0.4481; 0.0018 0.0003 0.6856; 0.1571 0.2546 0.6855; 0.0017 0.1653 0.9379; 0.1587 0.4211 0.9421; 0.9827 0.5016 0.1759; 0.1742 0.7420 0.1817; 0.0061 0.6665 0.4365; 0.1561 0.8987 0.4320; 0.9991 0.5015 0.6886; 0.1559 0.7510 0.6684; 0.0176 0.6559 0.9427; 0.1553 0.8960 0.9377; 0.3339 0.9951 0.1980; 0.5018 0.2539 0.1806; 0.3329 0.1774 0.4286; 0.4895 0.4267 0.4365; 0.3317 0.9887 0.6964; 0.5082 0.2493 0.6777; 0.3434 0.1820 0.9514; 0.4985 0.4136 0.9573; 0.3396 0.5130 0.1900; 0.5017 0.7381 0.1972; 0.3221 0.6633 0.4302; 0.5096 0.9110 0.4333; 0.3258 0.4999 0.6701; 0.5116 0.7514 0.6790; 0.3255 0.6677 0.9508; 0.5027 0.9059 0.9314; 0.6680 0.0031 0.1981; 0.8329 0.2624 0.1890; 0.6668 0.1730 0.4341; 0.8371 0.4189 0.4235; 0.6681 0.0031 0.6858; 0.8347 0.2508 0.6874; 0.6592 0.1885 0.9382; 0.8447 0.4229 0.9404; 0.6752 0.5039 0.1971; 0.8221 0.7458 0.2042; 0.6664 0.6637 0.4282; 0.8340 0.9182 0.4408; 0.6797 0.5047 0.6804; 0.8349 0.7501 0.6869; 0.6572 0.6570 0.9344; 0.8407 0.9213 0.9285"}}, "run_times": ["one phase's search with PET-MAD, and its r²SCAN+rVV10 relaxations in our DFT code (96 atoms): 139 s on 4 vCPUs (AMD EPYC).", "one phase's search with PET-MAD, and its r²SCAN+rVV10 relaxations in our DFT code (96 atoms): 171 s on 8 vCPUs (AMD EPYC).", "one phase's r²SCAN+rVV10 relaxations in our DFT code as a clamped film, with starts and steps from PET-MAD (96 atoms): 196 s on 8 vCPUs (Intel Xeon).", "one route's r²SCAN+rVV10 relaxations and elastic bands in our DFT code, with starts and steps from PET-MAD (96 atoms): 1,014 s on 8 vCPUs (AMD EPYC 9755).", "r²SCAN+rVV10 single points in our DFT code, with a search for lower electronic states and Bader charges (96 atoms): 321 s on 8 vCPUs (AMD EPYC 9755).", "the phases, bands and saddle relaxed again in r²SCAN, in our DFT code, with steps from PET-MAD (96 atoms): 632 s on 8 vCPUs (AMD EPYC 9755).", "r²SCAN single points in our DFT code, with a search for lower electronic states (96 atoms): 66 s on 8 vCPUs (AMD EPYC 9755).", "the phases, bands and saddle relaxed again in PBEsol, in our DFT code, with steps from PET-MAD (96 atoms): 646 s on 8 vCPUs (AMD EPYC 9755).", "PBEsol single points in our DFT code, with a search for lower electronic states (96 atoms): 52 s on 8 vCPUs (AMD EPYC 9755).", "the phases, bands and saddle relaxed again in LDA, in our DFT code, with steps from PET-MAD (96 atoms): 528 s on 8 vCPUs (AMD EPYC 9755).", "LDA single points in our DFT code, with a search for lower electronic states (96 atoms): 40 s on 8 vCPUs (AMD EPYC 9755).", "HSE06 single points in our DFT code, with a search for lower electronic states (96 atoms): 23 s on one H100."]}